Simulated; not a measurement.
{"formula": "Cs2NaAs7", "space_group": "P2_1/c", "property": "orbital make-up of the electronic states", "method": {"name": "r²SCAN+rVV10, with Löwdin's projections of the states", "program": "our DFT code", "known_error": "In our tests on 61 crystals, our DFT code and VASP agreed within 0.05 eV on a centre and 1 point on a share nine times in ten, but another choice of orbitals often changes a share by 10 to 60% of itself, and typically moves a centre by 0.1 eV, or by 0.3 for an early metal's d and 0.7 for a metal's p."}, "notes": ["Our DFT code projects the states on free atoms' orbitals, made orthogonal by Löwdin's method, and our own script averages over energy, so counts and shares are approximate.", "A shell's centre is the mean energy of the middle 80% of its filled states, over all its element's atoms, and its marks are the means around their 10% and 90% points. Its count includes its share of the bonds, so a formally empty shell has one too.", "Energies are from the valence-band top, and states are counted down to −17 eV. A shell may have gaps between its marks, so its centre is a mean and needn't be a level. Weight in a distant band can pull a mark far out, and the centre too.", "The shares of the highest filled and the lowest empty state are means over any states that are degenerate with them. Those within 0.3 eV can differ, since a flatter band nearby can outweigh that state.", "The rest of the states lies in shells that aren't named, such as most elements' outer s, or in no orbital, as between the atoms. Most metals' empty p shells aren't projected on, so their neighbours' counts and shares take in part of that weight.", "The empty d shell of Cs isn't projected on, so the other atoms' shares take in part of that weight.", "These states are calculated without spin–orbit coupling, which would split Cs 5p.", "The remaining notes are on the crystal's structure and ground state.", "The gap in r²SCAN+rVV10 is typically 20 to 30% too narrow, by our tests."], "structure": {"cell": {"a": 11.72, "b": 10.852, "c": 10.196, "beta": 89.92}, "sites": [["Cs", "4e", 0.0119, 0.2014, 0.0374], ["Cs", "4e", 0.2626, 0.495, 0.1489], ["Na", "4e", 0.4645, 0.697, 0.5573], ["As", "4e", 0.0934, -0.0013, 0.3226], ["As", "4e", 0.2109, 0.6551, 0.7159], ["As", "4e", 0.2191, 0.1677, 0.3119], ["As", "4e", 0.2565, 0.5478, 0.5124], ["As", "4e", 0.3289, 0.1359, 0.1006], ["As", "4e", 0.3887, 0.6376, 0.8338], ["As", "4e", 0.4165, 0.0765, 0.3136]], "relaxed_in": "r²SCAN+rVV10", "starting_structure": "a measured one from the Crystallography Open Database"}, "values": {"filled_shells": {"Cs 5p": {"electrons_per_atom": 6.0, "centre_eV": -8.9, "lower_mark_eV": -9.1, "upper_mark_eV": -8.4}, "As 4s": {"electrons_per_atom": 1.7, "centre_eV": -10.18, "lower_mark_eV": -13.5, "upper_mark_eV": -5.3}, "As 4p": {"electrons_per_atom": 3.5, "centre_eV": -2.53, "lower_mark_eV": -7.7, "upper_mark_eV": -0.4}}, "shares_within_0.3_eV_of_the_valence_band_top_percent": {"As 4p": 94, "As 4s": 1, "the rest": 5}, "shares_within_0.3_eV_of_the_conduction_band_bottom_percent": {"As 4p": 68, "As 4s": 11, "the rest": 21}, "shares_of_the_highest_filled_state_percent": {"As 4p": 96, "As 4s": 1, "the rest": 3}, "shares_of_the_lowest_empty_state_percent": {"As 4p": 69, "As 4s": 10, "the rest": 22}}, "ground_state": {"method": "r²SCAN+rVV10", "program": "our DFT code", "energy_above_hull_meV_per_atom": 0, "magnetic_order": "none"}, "notes_on_the_results": {"notes": ["The highest energy at which Cs 5p holds most of the states is −8.70 eV, and the next band begins 0.25 eV above that."]}, "run_times": {"this_property": ["Our DFT code, r²SCAN+rVV10 single point with density of states (40 atoms, 3×3×3 k-mesh, 150-point k-mesh for the density of states): 4.5 min on 16 vCPUs (AMD EPYC)."]}}